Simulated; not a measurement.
{"material": "amorphous TiO₂", "defect": "P in place of Ti", "method": "These results are calculated by density functional theory, in the hybrid HSE06 unless a key names another functional. The film is modelled by 6 periodic cells, with no surface, which were chosen from 8 for a low energy and a wide gap. First the learned potential PET-MAD-S 1.6 quenched them from the melt at about 50 K/ps, with springs to keep hot anions from pairing. r²SCAN then aged each by keeping whichever of over 100 local disturbances lowered it, and r²SCAN+rVV10 relaxed it to zero stress. Plain r²SCAN then relaxed its atoms once more. Each site is a random Ti atom of a cell. The film only relaxes about the defect, and isn't melted or annealed with it, so an impurity that was there during growth may be bonded otherwise. Our plane-wave PAW DFT code relaxed each charge at fixed volume and spin, first in r²SCAN (500 eV) from distorted starts and from the neighbouring charges' structures, and then in HSE06 (450 eV) from the best of those, at Γ. Spin–orbit coupling and zero-point motion are left out. Charged cells have Kumagai and Oba's correction, and vertical levels that of Gake et al., both in our own code, with the film's dielectric constants from perturbation theory in r²SCAN, at Γ in one to three of its cells.", "known_error": "In our tests, mostly on vacancies, H and main-group guests in oxides and nitrides, a site's thermodynamic level in HSE06 moved by 0.05 eV in VASP at the same structures (root mean square), by 0.2 in a cell four times as large, and by 0.2 with 60% more starts, which moved a mean of six sites by 0.1. Most hardly moved, and a few by 1 eV or more. Those starts moved HSE06's vertical levels by 0.4 eV, and formation energies in both HSE06 and r²SCAN by 0.2, apart from two sites in Si₃N₄. Where we compared them, HSE06's gaps of such cells lay from about 1.5 eV under measured ones (SiO₂ and AlN) to about 1 over (Nb₂O₅), so whether a level near an edge is in a real film's gap isn't settled.", "check_against_measurements": "In HSE06, eleven vertical levels in amorphous oxides were 0.9 eV from measured absorption, photoemission and detrapping energies (root mean square), which misses our bar of 0.6, though an absorption also has the attraction that these leave out. The error in a change was 1.2 eV, against 2.1 for predicting none. HSE06's thermodynamic levels in two silicate glasses failed against redox potentials in melts: under 80% of pairs were in order, and changes were worse than predicting none. A melt compensates each charge and these cells don't, and the errors follow the defect's charge, by about 1 eV for each unit.", "definitions": "A level is the Fermi level at which two relaxed charges are equal in energy, whatever barrier lies between them. A vertical level keeps the atoms of its first charge, and has no attraction between electron and hole. Each method's edges are its own highest filled and lowest empty levels of the same cell with nothing added. They can be tail states, and they and the film's own traps can lie on the miscoordinated atoms that a fast quench leaves. U is the level at which a charge gains an electron less that at which it loses one. It is given only at sites where every carrier is on or beside the defect, and the spin on the P changes in both steps with no bond between anions made or broken, so its mean needn't be the difference of the mean levels. A carrier counts as spread if under about half of it lies in a sphere of 15 atoms' volume. So small a cell can't hold a shallow, hydrogen-like state. A state with no unpaired electron is spin-restricted. Each method has its own state of each charge, which is the lowest that it found, except that one with a spread carrier has to be 0.7 eV lower to count, and one with a carrier trapped elsewhere 0.5 eV. Charges that weren't tried can be lower, as the film itself can trap further carriers. A bond is any contact within 0.45 Å of the covalent radii's sum that no third atom bridges at over 80°. Formation energies have the Fermi level at the method's own valence edge, and exchange atoms with black P and ω-Ti. They leave out what the glass itself gained, where undoing the defect shows a gain. If the P held all the change, its formal valence would be the charge plus 4. An atom's spin or share is that in its Voronoi cell.", "charges_tried": ["+1", "0", "−1"], "site": "5 of 6", "place_angstrom": [5.35, 7.99, 10.91], "bonds_of_the_Ti_that_was_there_in_r2scan": "O at 1.84, O at 1.90, O at 1.93, O at 1.93, O at 1.95, O at 2.21 Å", "the_host_cells_atoms_by_number_of_bonds_in_r2scan": {"O": {"2": 16, "3": 49, "4": 7}, "Ti": {"5": 12, "6": 21, "7": 3}}, "structure_before_relaxing_made_from_the_r2scan_host": {"lattice_angstrom": [[10.598, 0.088, -0.123], [0.089, 10.547, -0.091], [-0.128, -0.089, 11.126]], "positions_angstrom": {"O1": [3.13, 9.48, 5.54], "O2": [3.75, 8.34, 9.42], "O3": [0.63, 1.91, 8.08], "O4": [7.34, 2.26, 3.4], "O5": [7.53, 2.37, 9.15], "O6": [6.27, 10.16, 5.37], "O7": [8.81, 9.53, 0.02], "O8": [8.12, 7.13, 4.63], "O9": [8.92, 0.26, 5.01], "O10": [9.63, 1.46, 10.42], "O11": [5.44, 4.07, 9.72], "O12": [1.95, 5.38, 2.14], "O13": [6.67, 7.08, 6.96], "O14": [5.39, 8.2, 3.67], "O15": [3.64, 4.04, 0.66], "O16": [0.79, 0.66, 3.8], "O17": [9.02, 5.43, 6.49], "O18": [6.1, 1.52, 6.97], "O19": [10.34, 7.64, 5.94], "O20": [7.91, 5.31, 10.35], "O21": [2.17, 3.1, 3.22], "O22": [5.11, 6.12, 11.08], "O23": [2.23, 6.89, 5.01], "O24": [5.13, 3.42, 3.04], "O25": [3.52, 4.98, 4.67], "O26": [7.21, 5.79, 2.03], "O27": [8.35, 9.03, 6.47], "O28": [0.64, 10.0, 6.58], "O29": [6.01, 10.56, 2.42], "O30": [3.5, 0.93, 7.66], "O31": [9.66, 4.08, 8.82], "O32": [0.9, 4.98, 6.38], "O33": [2.56, 6.31, 10.87], "O34": [4.18, 6.16, 2.51], "O35": [1.37, 2.35, 0.89], "O36": [4.38, 1.67, 1.07], "O37": [5.25, 1.43, 9.38], "O38": [9.12, 7.21, 8.45], "O39": [0.69, 5.95, 9.11], "O40": [3.6, 5.98, 8.48], "O41": [7.16, 1.04, 0.64], "O42": [3.0, 0.09, 2.86], "O43": [9.89, 7.13, 0.0], "O44": [0.43, 8.78, 4.14], "O45": [6.05, 5.76, 4.3], "O46": [0.76, 10.27, 1.14], "O47": [2.78, 3.23, 9.5], "O48": [1.81, 7.35, 7.38], "O49": [5.58, 9.85, 10.35], "O50": [8.08, 4.43, 4.51], "O51": [7.53, 10.13, 8.44], "O52": [6.28, 7.63, 9.26], "O53": [3.29, 3.84, 7.0], "O54": [4.33, 6.8, 6.23], "O55": [10.52, 4.6, 0.42], "O56": [8.95, 1.49, 7.19], "O57": [2.75, 0.55, 10.2], "O58": [6.61, 8.27, 1.22], "O59": [4.0, 8.55, 0.94], "O60": [9.91, 2.73, 2.27], "O61": [2.97, 8.24, 3.13], "O62": [1.12, 8.0, 1.58], "O63": [0.93, 8.61, 9.83], "O64": [8.27, 8.79, 3.0], "O65": [1.73, 1.91, 5.9], "O66": [6.5, 4.29, 7.0], "O67": [9.08, 0.44, 2.24], "O68": [4.9, 9.3, 7.54], "O69": [9.97, 2.68, 5.0], "O70": [6.81, 3.5, 1.24], "O71": [4.1, 1.34, 4.84], "O72": [-0.13, 4.94, 3.57], "Ti73": [7.53, 0.26, 6.55], "Ti74": [-0.62, 4.42, 5.19], "Ti75": [2.81, 5.58, 6.51], "Ti76": [0.62, 4.04, 2.14], "Ti77": [2.39, 1.54, 4.17], "Ti78": [2.83, 2.16, 11.14], "Ti79": [10.36, 1.41, 0.96], "Ti80": [6.63, 4.93, 0.08], "Ti81": [4.56, 0.14, 6.1], "Ti82": [7.0, 7.32, 3.13], "Ti83": [5.91, 1.85, 1.92], "Ti84": [4.88, 7.5, 7.9], "Ti85": [9.0, 1.65, 3.63], "Ti86": [9.2, 8.66, 4.8], "Ti87": [9.77, 5.48, 10.18], "Ti88": [9.52, 2.36, 8.8], "Ti89": [4.16, 10.36, 9.14], "Ti90": [2.43, 2.4, 7.66], "Ti91": [1.58, 8.54, 5.8], "Ti92": [3.72, 4.79, 10.17], "Ti93": [6.8, 0.66, 9.95], "Ti94": [6.84, 4.29, 3.14], "Ti95": [7.78, 9.87, 1.47], "Ti96": [1.46, 9.57, 2.8], "Ti97": [2.67, 6.98, 1.54], "Ti98": [10.57, 8.75, 0.02], "Ti99": [10.46, 6.39, 7.28], "Ti100": [7.19, 5.58, 5.88], "Ti101": [4.5, 9.42, 2.48], "Ti102": [0.01, 1.09, 6.36], "Ti103": [2.07, 7.3, 9.3], "Ti104": [7.72, 8.19, 8.07], "Ti105": [3.97, 6.92, 4.31], "Ti106": [6.11, 2.94, 8.19], "Ti107": [3.55, 4.41, 2.94], "P108": [5.35, 7.99, 10.91]}}, "gap_in_hse06_ev": 4.22, "gap_in_r2scan_ev": 2.98, "levels": [{"charges": "+1/0", "above_valence_edge_in_hse06_ev": 3.52, "below_conduction_edge_in_hse06_ev": 0.69, "above_valence_edge_in_r2scan_ev": 2.83, "notes_on_hse06": ["Here a carrier lies mainly on the film's atoms beyond the defect's first neighbours at charge 0, in a trap that the film has anyway or that the defect made."]}, {"charges": "0/−1", "above_valence_edge_in_hse06_ev": 3.74, "below_conduction_edge_in_hse06_ev": 0.48, "above_valence_edge_in_r2scan_ev": 3.06, "notes_on_hse06": ["Here a carrier lies mainly on the film's atoms beyond the defect's first neighbours at charge 0 and −1, in a trap that the film has anyway or that the defect made."]}], "states_in_hse06": [{"charge": "+1", "unpaired_electrons": 0, "lowest_of_the_charges_tried_at_fermi_levels": "below 3.52 eV", "formation_energy_in_r2scan_ev": 1.56, "correction_included_in_hse06_ev": -0.08, "bonds_of_the_added_P": "O at 1.51, O at 1.54, O at 1.54, O at 1.55 Å", "unpaired_electrons_tried_in_either_method": [0], "starts": {"HSE06": 1, "r²SCAN": 8}, "largest_force_ev_per_angstrom": 0.029, "relaxed_positions_of_atoms_that_moved_over_0.15_angstrom": {"O1": [3.15, 9.06, 5.32], "O2": [3.42, 8.49, 9.03], "O6": [6.22, 10.31, 5.35], "O8": [8.19, 7.08, 4.51], "O11": [5.39, 4.22, 9.68], "O12": [2.07, 5.29, 2.1], "O13": [6.71, 7.14, 6.62], "O14": [5.37, 8.27, 3.88], "O15": [3.76, 4.08, 0.53], "O18": [6.15, 1.64, 7.07], "O22": [5.34, 6.62, 11.05], "O23": [2.06, 6.76, 5.01], "O29": [5.98, 10.77, 2.69], "O30": [3.46, 1.01, 7.85], "O37": [5.39, 1.08, 9.56], "O38": [9.02, 7.19, 8.34], "O41": [7.01, 0.93, 0.65], "O42": [3.07, 0.02, 3.04], "O43": [9.76, 7.15, -0.07], "O48": [1.66, 7.26, 7.36], "O49": [5.44, 9.28, 10.5], "O50": [8.18, 4.43, 4.4], "O52": [6.18, 7.45, 8.88], "O57": [2.8, 0.56, 10.34], "O58": [6.44, 8.39, 1.41], "O59": [3.93, 8.37, 0.87], "O61": [2.79, 8.09, 3.07], "O66": [6.66, 4.34, 7.09], "O68": [5.02, 9.49, 7.56], "O71": [4.06, 1.04, 5.0], "O72": [0.01, 4.9, 3.6], "Ti73": [7.68, 0.26, 6.47], "Ti80": [6.59, 5.12, 0.14], "Ti81": [4.82, 0.48, 6.6], "Ti84": [4.73, 7.59, 7.88], "Ti89": [4.1, 10.25, 9.31], "Ti92": [3.58, 4.74, 10.04], "Ti93": [7.04, 0.68, 9.91], "Ti100": [7.28, 5.69, 5.78], "Ti101": [4.82, 10.08, 3.82], "Ti104": [7.62, 8.15, 7.96], "Ti105": [3.78, 7.08, 4.36], "Ti106": [6.19, 3.19, 8.26], "Ti107": [3.61, 4.46, 3.07], "P108": [5.2, 8.1, 11.46]}}, {"charge": "0", "unpaired_electrons": 1, "carriers": "some trapped elsewhere in the film", "lowest_of_the_charges_tried_at_fermi_levels": "above 3.52 eV and below 3.74 eV", "formation_energy_in_r2scan_ev": 4.38, "bonds_of_the_added_P": "O at 1.51, O at 1.54, O at 1.55, O at 1.55 Å", "atoms_with_most_spin": [{"atom": "Ti101", "spin": 0.7, "from_the_added_atom_angstrom": 4.0, "bonds": "O at 1.93, O at 1.99, O at 2.01, O at 2.02, O at 2.14, O at 2.27 Å"}, {"atom": "Ti81", "spin": 0.12, "from_the_added_atom_angstrom": 5.8, "bonds": "O at 1.86, O at 1.87, O at 1.89, O at 1.89, O at 1.95 Å"}], "other_minima": [{"uncorrected_energy_over_this_in_hse06_ev": 0.11, "unpaired_electrons": 1}, {"uncorrected_energy_over_this_in_hse06_ev": 0.17, "unpaired_electrons": 1}], "unpaired_electrons_tried_in_either_method": [1], "starts": {"HSE06": 3, "r²SCAN": 18}, "largest_force_ev_per_angstrom": 0.028, "relaxed_positions_of_atoms_that_moved_over_0.15_angstrom": {"O1": [3.16, 9.14, 5.31], "O2": [3.45, 8.49, 9.02], "O6": [6.31, 10.39, 5.29], "O13": [6.7, 7.11, 6.65], "O14": [5.4, 8.18, 3.95], "O22": [5.34, 6.59, 11.06], "O23": [2.08, 6.78, 5.02], "O29": [6.06, 10.74, 2.62], "O30": [3.52, 1.0, 7.84], "O37": [5.44, 1.06, 9.57], "O42": [2.98, 0.06, 3.01], "O48": [1.68, 7.27, 7.36], "O49": [5.47, 9.26, 10.52], "O52": [6.2, 7.45, 8.9], "O58": [6.44, 8.34, 1.43], "O59": [3.94, 8.35, 0.87], "O61": [2.83, 8.12, 3.07], "O66": [6.64, 4.31, 7.09], "O68": [5.06, 9.44, 7.51], "O71": [4.05, 1.11, 4.95], "Ti80": [6.61, 5.09, 0.17], "Ti81": [4.81, 0.42, 6.5], "Ti89": [4.16, 10.26, 9.28], "Ti92": [3.59, 4.73, 10.05], "Ti93": [7.12, 0.69, 9.93], "Ti101": [4.72, 9.99, 3.9], "Ti104": [7.62, 8.15, 7.96], "Ti105": [3.82, 7.03, 4.33], "Ti106": [6.18, 3.13, 8.25], "P108": [5.21, 8.08, 11.47]}}, {"charge": "−1", "unpaired_electrons": 2, "carriers": "some trapped elsewhere in the film", "lowest_of_the_charges_tried_at_fermi_levels": "above 3.74 eV", "formation_energy_in_r2scan_ev": 7.44, "correction_included_in_hse06_ev": 0.11, "bonds_of_the_added_P": "O at 1.54, O at 1.54, O at 1.55, O at 1.55 Å", "atoms_with_most_spin": [{"atom": "Ti101", "spin": 0.89, "from_the_added_atom_angstrom": 3.1, "bonds": "O at 1.93, O at 1.95, O at 2.03, O at 2.08, O at 2.14 Å"}, {"atom": "Ti75", "spin": 0.83, "from_the_added_atom_angstrom": 5.8, "bonds": "O at 1.95, O at 2.06, O at 2.08, O at 2.09, O at 2.14, O at 2.18, O at 2.33 Å"}], "other_minima": [{"uncorrected_energy_over_this_in_hse06_ev": 0.06, "unpaired_electrons": 2}, {"uncorrected_energy_over_this_in_hse06_ev": 0.18, "unpaired_electrons": 0}], "unpaired_electrons_tried_in_either_method": [0, 2], "starts": {"HSE06": 3, "r²SCAN": 30}, "largest_force_ev_per_angstrom": 0.022, "relaxed_positions_of_atoms_that_moved_over_0.15_angstrom": {"O1": [3.14, 9.28, 5.45], "O2": [3.37, 8.56, 9.01], "O8": [7.99, 7.21, 4.75], "O11": [5.47, 4.2, 9.79], "O13": [6.62, 7.1, 7.33], "O18": [6.45, 1.83, 6.86], "O22": [5.21, 6.13, 11.35], "O29": [6.19, 10.57, 2.4], "O30": [3.51, 0.85, 7.49], "O32": [0.72, 4.97, 6.36], "O37": [5.21, 1.64, 9.15], "O38": [9.14, 7.43, 8.41], "O42": [2.87, 0.11, 2.75], "O48": [1.66, 7.27, 7.34], "O49": [5.4, 10.11, 10.25], "O50": [7.97, 4.44, 4.66], "O52": [5.89, 7.75, 9.73], "O56": [9.06, 1.4, 7.24], "O57": [2.74, 0.7, 10.12], "O58": [6.67, 8.19, 1.05], "O59": [4.28, 8.36, 0.66], "O61": [3.0, 8.26, 2.95], "O66": [6.34, 4.48, 7.04], "O68": [5.06, 9.33, 7.54], "O71": [4.02, 1.17, 4.78], "Ti81": [4.37, -0.08, 6.02], "Ti91": [1.45, 8.43, 5.76], "Ti93": [6.64, 0.75, 9.89], "Ti100": [7.1, 5.66, 5.98], "Ti101": [4.53, 9.57, 2.4], "Ti104": [7.73, 8.36, 8.07], "P108": [5.45, 7.65, 11.2]}}]}